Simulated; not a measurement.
{"formula": "SrHfN2", "space_group": "I-42d", "property": "band gap", "method": {"name": "HSE06, without phonons or spin–orbit coupling, but for the values that name the coupling", "program": "dft", "known_error": "In our tests on 150 semiconductors to which it gave 1 to 4 eV, HSE06 missed the measured gap by 0.3 eV on average, and was up to about 1 eV too narrow in ionic ones."}, "notes": ["HSE06's band edges were sought on its k-mesh, at points where the ground state's bands lie at or near their edges, and where its own levels pointed to a narrower gap. So a place that symmetry doesn't fix is usually taken from those bands, and is only rough.", "The change that spin–orbit coupling makes to the gap is from HSE06 made self-consistent with it.", "In our tests on 16 gaps under 4 eV, HSE06 with the coupling was 0.2 eV narrower than measured on average, and it can be 1 eV narrower in an ionic crystal.", "Coordinates of k are in the reciprocal axes of the conventional cell."], "caution": "The crystal's structure or ground state is in some doubt; see the notes after the results.", "values": {"band_gap_eV": 3.22, "gap_type": "indirect", "valence_top_at": "near k = (0.14, 0, 1)", "conduction_bottom_at": "Γ", "least_direct_gap_eV": 3.3, "least_direct_gap_at": "Γ", "band_gap_with_spin_orbit_eV": 3.17, "least_direct_gap_with_spin_orbit_eV": 3.25}, "structure": {"cell": {"a": 5.765, "c": 8.469}, "sites": [["Sr", "4a", 0, 0, 0], ["Hf", "4b", 0, 0, 0.5], ["N", "8d", 0.3242, 0.25, 0.125]], "relaxed_in": "r²SCAN", "starting_structure": "a calculated one from the Alexandria database"}, "ground_state": {"method": "r²SCAN", "program": "dft", "energy_above_hull_meV_per_atom": 75, "band_gap_eV": 2.7, "band_gap_with_spin_orbit_eV": 2.65, "magnetic_order": "none"}, "notes_on_the_results": {"notes": ["The remaining notes are on the crystal's structure and ground state.", "The crystal lies 75 meV per atom above another structure of this formula, one from the Materials Project in space group P4/nmm.", "Another structure of this formula, one from the Materials Project in space group R-3m, lies 57 meV per atom below the crystal."]}, "run_times": {"this_property": ["HSE06 single point with band energies, 2 runs (8 atoms): 8 s (3×3×3 k-mesh, bands at 1 k-point) and 17 s (75 k-points, bands at 5 k-points) on 16 vCPUs (AMD EPYC).", "HSE06+SOC single point with band energies (8 atoms, 3×3×3 k-mesh, bands at 1 k-point): 36 s on 16 vCPUs (Intel Xeon).", "Together these used 16 vCPU-minutes."]}}